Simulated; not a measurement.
{"formula": "Rb2PbTeS", "space_group": "P2_1/m", "property": "effective masses", "method": {"name": "r²SCAN+rVV10 without spin–orbit coupling or phonons, as the bare bands' conductivity masses, averaged over each edge's carriers at 300 K", "program": "The DFT code and BoltzTraP2 26.3.1", "known_error": "Without spin–orbit coupling, masses in compounds of Tl, Pb, Bi, Po or At can be far off, and in our tests on two lead chalcogenides were about four times the measured ones or more."}, "notes": ["A carrier's mass is the harmonic mean over directions.", "The distance to the next band is the least at one k-point, among the states within 0.1 eV of the edge.", "Spin–orbit coupling on its heavy atoms can change the masses markedly.", "Coordinates of k are in the reciprocal axes of the conventional cell.", "The remaining notes are on the crystal's structure and ground state.", "Without spin–orbit coupling, the gap in r²SCAN+rVV10 of a compound of Pb, Bi or Po can be far wider than the real one, as it is in PbTe and Bi₂Te₃.", "With spin–orbit coupling a gap in r²SCAN+rVV10 is usually too narrow, so it needn't be nearer the real one than the gap without."], "values": {"electron_mass_mₑ": 0.44, "electron_masses_by_direction_mₑ": {"along b": 0.16, "at 4° from [101]": 1.8, "at 9° from [10−1]": 5.9}, "electron_density_of_states_mass_mₑ": 1.5, "effective_density_of_conduction_states_at_300_K_per_cm3": 4.6e+19, "conduction_bottom_at": "near k = (0.23, 0, −0.34)", "distance_to_the_next_conduction_band_eV": 0.95, "hole_mass_mₑ": 0.86, "hole_masses_by_direction_mₑ": {"along b": 0.33, "at 11° from [10−1]": 3.6, "at 16° from [101]": 6.1}, "hole_density_of_states_mass_mₑ": 2.5, "effective_density_of_valence_states_at_300_K_per_cm3": 9.8e+19, "valence_top_at": "near k = (0.46, 0.12, 0.05)", "distance_to_the_next_valence_band_eV": 0.31}, "structure": {"cell": {"a": 9.295, "b": 4.585, "c": 10.02, "beta": 103.94}, "sites": [["Rb", "2e", 0.1351, 0.25, 0.3955], ["Rb", "2e", 0.2856, 0.25, 0.8902], ["Pb", "2e", 0.5129, 0.25, 0.3711], ["Te", "2e", 0.6518, 0.25, 0.8122], ["S", "2e", 0.781, 0.25, 0.3506]], "relaxed_in": "r²SCAN+rVV10", "starting_structure": "a calculated one from the Alexandria database"}, "ground_state": {"method": "r²SCAN+rVV10", "program": "dft", "energy_above_hull_meV_per_atom": 17, "magnetic_order": "none"}, "run_times": {"this_property": ["r²SCAN+rVV10 single point with band energies, 6 runs (10 atoms, 30 k-points): from 8 s (bands at 46 k-points) to 18 s (bands at 320 k-points) on 16 vCPUs, summing to 73 s.", "r²SCAN+rVV10 single point with band energies (10 atoms, 30 k-points, bands at 2 k-points): 7 s on 4 vCPUs (Intel Xeon).", "BoltzTraP2, band interpolation and Boltzmann transport (10 atoms, 3 bands, 712 irreducible k-points): 19 s on 4 vCPUs (Intel Xeon).", "Together these used 21 vCPU-minutes."]}}